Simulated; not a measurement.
{"formula": "Sc2VRh5B2", "space_group": "P4/mbm", "property": "relaxed structure and formation energy", "method": {"name": "r²SCAN", "program": "dft", "known_error": "On magnetic metals in our tests, it missed measured formation enthalpies by 0.08 eV per atom and volumes by 2% on average. Its competing phases and elements may have used one too. Put on one zero, their energies agreed within 0.13 meV per atom in nine of ten, but about one magnetic run in fifty ended in another state."}, "notes": ["A learned potential took the relaxation's first steps, and DFT finished it. No distortion of lower symmetry was looked for, except any that an order of spins or orbitals brings, so the crystal may be unstable against one.", "The hull is built from a list of measured and predicted phases of these elements, in the same method. Most of those were relaxed by a learned potential and then loosely by DFT, which in a few left the potential's cell as it was.", "In our tests the cohesive energies of 22 transition metals missed by 0.4 eV per atom on average, and a compound carries its elements' errors in proportion.", "The states at the Fermi level are averaged over about 0.1 eV.", "A label such as Rh1 counts that element's sites, in the structure's order.", "Our list of phases has no other structure of this formula, so none was compared.", "A non-collinear magnetic order, of which none was calculated, may be lower.", "r²SCAN can give a metal moments that are too large, or that the real one lacks, and can choose the wrong order."], "caution": "Some of these results are doubtful; see the notes after them.", "structure": {"cell": {"a": 9.313, "c": 3.055}, "sites": [["Sc", "4g", 0.1753, 0.6753, 0], ["V", "2a", 0, 0, 0], ["Rh", "2c", 0, 0.5, 0.5], ["Rh", "8j", 0.0712, 0.2185, 0.5], ["B", "4g", 0.377, 0.877, 0]], "relaxed_in": "r²SCAN", "before_relaxation": {"source": "a calculated one from the Materials Cloud three-dimensional crystals database, as copied in the data set Massive Atomic Diversity", "space_group": "P4/mbm", "cell": {"a": 9.192, "c": 3.061}, "sites": [["Sc", "4g", 0.175, 0.675, 0], ["V", "2a", 0, 0, 0], ["Rh", "2c", 0, 0.5, 0.5], ["Rh", "8j", 0.0711, 0.2166, 0.5], ["B", "4g", 0.377, 0.877, 0]]}}, "values": {"formation_energy_eV_per_atom": -0.822, "energy_above_hull_meV_per_atom": 39, "cohesive_energy_eV_per_atom": 6.05, "band_gap_eV": 0.0, "states_at_fermi_level_per_eV_per_atom": 0.23, "unenhanced_sommerfeld_coefficient_mJ_per_K2_per_mol_of_atoms": 0.54, "density_g_per_cm3": 8.49, "volume_Å3_per_atom": 13.25, "magnetic_order": "antiferromagnetic", "kind_of_order_is_decided_in_this_method": true, "net_moment_μB_per_formula_unit": 0.0, "dimensions_of_bonding": 3, "is_polar": false, "nearest_neighbours_Å": {"Rh–B": 2.18, "V–Rh": 2.63, "Sc–B": 2.66}, "neighbours": {"Sc": "3 B (1 at 2.66 and 2 at 2.82 Å), 10 Rh (2 at 2.77, 4 at 2.84 and 4 at 2.93 Å), 2 Sc at 3.05 Å and 2 V at 3.44 Å", "V": "8 Rh at 2.63 Å, 2 V at 3.05 Å and 4 Sc at 3.44 Å", "Rh1": "4 B at 2.23 Å, 6 Rh (4 at 2.70 and 2 at 3.05 Å) and 4 Sc at 2.77 Å", "Rh2": "2 B at 2.18 Å (89° apart), 2 V at 2.63 Å, 6 Rh at 2.70 to 3.05 Å and 4 Sc (2 at 2.84 and 2 at 2.93 Å)", "B": "6 Rh (4 at 2.18 and 2 at 2.23 Å) and 3 Sc (1 at 2.66 and 2 at 2.82 Å)"}, "lowest_mixture_of_other_formulas": [{"formula": "Sc2Rh6B", "space_group": "Fm-3m", "share_of_atoms": 0.6, "formation_energy_eV_per_atom": -0.808, "structure_is_from": "OQMD"}, {"formula": "VB", "space_group": "Cmcm", "share_of_atoms": 0.2, "formation_energy_eV_per_atom": -0.917, "structure_is_from": "the Materials Project"}, {"formula": "Sc3Rh5B2", "space_group": "P4/mbm", "share_of_atoms": 0.167, "formation_energy_eV_per_atom": -0.943, "structure_is_from": "the Materials Project"}, {"formula": "ScRh", "space_group": "Pm-3m", "share_of_atoms": 0.033, "formation_energy_eV_per_atom": -1.075, "structure_is_from": "the Materials Project"}], "energy_above_that_mixture_meV_per_atom": 39}, "notes_on_the_results": {"notes": ["The formation energy is relative to hcp Sc (ferromagnetic in r²SCAN, unlike the real metal; the moments lower it by about 40 meV per atom), bcc V, fcc Rh and α-rhombohedral B.", "In its magnetic order, a distortion shifts atoms by up to 0.07 Å, which is averaged out in the structure that is given.", "It has no gap, as the valence and conduction bands overlap, by at least 0.53 eV."]}, "run_times": {"relaxation_and_ground_state": ["r²SCAN single point, 2 runs (20 atoms): 18 s (162 k-points, light settings) and 22 s (32 k-points, spin-polarised) on 4 vCPUs (AMD EPYC).", "r²SCAN single point, 17 runs (spin-polarised): from 11 s (20 atoms, 162 k-points, light settings) to 2.1 min (80 atoms, 96 k-points) on 16 vCPUs (AMD EPYC), summing to 13 min.", "r²SCAN relaxation, 4 runs (spin-polarised): from 26 s (20 atoms, 144 k-points, 5 steps) to 2.7 min (80 atoms, 36 k-points, 6 steps) on 16 vCPUs (AMD EPYC), summing to 6.1 min.", "r²SCAN single point (40 atoms, 162 k-points, spin-polarised, light settings): 5.1 min on 16 vCPUs (AMD EPYC).", "r²SCAN single point with band energies, 3 runs (80 atoms, 96 k-points, spin-polarised): from 3.0 min (bands at 13 k-points) to 4.7 min (bands at 42 k-points) on 16 vCPUs (AMD EPYC), summing to 12 min.", "Together these used 9.6 vCPU-hours."]}}